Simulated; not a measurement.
{"subject": "A step of wet etching: the Si–N bond of Si(NHSiH₃)(NH₂)₂–NH₂, attacked in water by water, helped by H₃PO₄, with 3 further water molecules", "context": "The cluster is a free molecule that stands for one site of silicon nitride, with no lattice to hold it. The etchant is met in hot phosphoric acid. Clusters and etchants are crossed systematically, so this needn't be a workable etch, and one step's rate isn't a film's etch rate.", "cluster_smiles": "N[Si:1](N)(N[SiH3])[NH2:2]", "etchant_smiles": "[OH2:3].OP(O)(O)=O", "numbered_atoms": "1 is the centre, 2 leaves it, and 3 or an atom like it attacks. Protons on N, O, S and halogens are free to move, so the names are of the starting forms.", "total_charge": 0, "method": {"search": "A learned potential (OrbMol-v2), with a correction for the solvent that we fitted to DFT, searched at random for the complexes, intermediates and saddles, with protons passing directly or by way of the other molecules. It kept only paths on which the named etchant breaks the named bond, though a water may bind the centre too, and which leave the cluster's other bonds whole. So an attack by another of the molecules, on another bond or on a capping group may be faster. Most of that search ran on a quicker network that we taught to copy the potential, which then refined the lowest. All structures are closed shells, so no path by way of radicals, or of the solid's own electrons and holes, was searched.", "structures_and_vibrations": "B3LYP-D4 in PySCF, in a C-PCM continuum of water with SMD's radii (but at least 2 Å for metals), then converged the lowest candidates, followed each saddle downhill to both its ends by relaxations in short steps, and gave the vibrations, by differences of its forces. Its basis is def2-SVP on H to F, and def2-TZVP on heavier atoms without the main groups' f functions, with diffuse functions on N, chalcogens and halogens. Every structure, vibration and energy here is from DFT or beyond. ", "energies": "Final energies are single points by PySCF, in the def2-TZVPD basis with density fitting, in SMD's continuum of water at 25 °C, with SMD18's radii for Br and I and at least 2 Å for each metal. Elements past Kr have def2's scalar-relativistic core potentials, and there is no other relativity, no spin–orbit coupling and no counterpoise correction. The second continuum is C-PCM, with 1.2 times the van der Waals radii (1.32 Å for H, and at least 2.4 Å for metals) and no surface tensions. The values in a vacuum are on the same structures. There most ions with two or more negative charges don't bind their last electrons, which only the basis holds in. CCSD(T) is a composite estimate of its basis limit in a vacuum, with ωB97M-V's solvation energy added: Hartree–Fock in quadruple zeta, MP2's correlation extrapolated from triple and quadruple zeta (both by PySCF), and Psi4's DLPNO-CCSD(T) less its local MP2 in triple zeta, with its normal cut-offs, but for a tight one on pairs and looser ones on triples. The bases are jun-cc-pV(n+d)Z for H, B to F and Al to Cl, cc-pwCVnZ for the d block, and aug-cc-pwCVnZ less its highest diffuse shell for the heavier p block, with core potentials from Cu on. The d block's outer cores and the heavier p block's d shells are correlated, and other cores are frozen. On 14 small reactions of ours, the local approximation was 0.014 eV (0.6% of their mean size) from canonical CCSD(T) on average, and at most 0.04 eV (3%), and bound every complex a little too weakly.", "charges_and_bond_orders": "Charges, Wiberg's bond orders (both in intrinsic atomic orbitals) and frontier levels are ωB97M-V's in SMD. Atoms are numbered by their lines in that point's own structure, and angles are in degrees.", "free_energies": "A free energy adds to each method's energy the zero-point and thermal terms of a rigid rotor and harmonic oscillator, with Grimme's free-rotor entropy for soft modes, at 1 mol/L. Each state is the lowest arrangement that was found for it, with no symmetry number or entropy of conformers, so values are for one bond. Changes of conformer and of hydrogen bonds, the moves of protons away from an intermediate's centre or within the reactants' and products' complexes, and a metal's uptake of water are all taken to be fast.", "barriers_and_rates": "The barrier is the largest rise in free energy along the path, from the separate reactants, their complex, or any intermediate that is reached before that rise's top. B3LYP-D4, with estimated thermal terms, judges which minima off the path are so reached. But where such a minimum seemed deep enough to raise the barrier, and its way in lay within about 30 kJ/mol of that top, ωB97M-V at 25 °C settles it for all methods. Every method's barrier is along the path that is lowest by ωB97M-V, which needn't be its own lowest. Rates are Eyring's, with no tunnelling or recrossing. The continuum is that of pure water at 25 °C at every temperature, which is a rough stand-in for a hot or concentrated bath, and its own entropy is counted in the energy. Bringing molecules together costs a gas's entropy here, so a barrier from the separate reactants probably grows too fast with temperature, by roughly 15 kJ/mol in 100 K, and these rates give no reliable activation energy."}, "known_errors": "These calculations missed their check against measurements, in every method. On 31 measured rates of molecules in water, ωB97M-V's barriers are 13 kJ/mol (17%) off on average, which is over a hundredfold in rate. It orders 49 of 53 clearly different pairs of molecules' rates rightly, but its differences are about as far off as the measured ones are large. Against 19 etch rates of Si, Ge and their compounds, each taken as one site's barrier, it's 27 kJ/mol (30%) off, and orders only 16 of 21 clear pairs rightly, so it doesn't predict selectivities. Its 22 activation energies are 30 kJ/mol (51%) too low on average. No molecule tested an oxidation, fluoride's attack on Si, or any bond of Si or Ge but Si–O, and nothing tested HfO₂, ZrO₂, a low-k film or any III–V compound but AlN. For Si–N bonds, ωB97M-V's barriers are 38 kJ/mol (40%) too low on average against six etch rates of silicon nitride, and they wrongly make it faster than silica in dilute HF. Water's own path also runs in such a bath, so a barrier above water's doesn't mean that this etchant slows the step. In our own tests, three new searches in place of the one, with an earlier and less thorough way of following them up, moved 102 barriers by 4 kJ/mol (6%) on average, 13 of them by over 10, and by at most 26. Converging and vibrating the structures again in a triple-zeta basis on every atom moved 21 smaller cases' barriers by 1.2 kJ/mol (1.4%) on average, and by at most 4. The forces leave out the grid's response. Adding it, on a finer grid, moved 34 structures' free energies by 0.3 kJ/mol on average (0.4% of a typical barrier), and by at most 3.", "separate_reactants": {"about": "The zero of every level is the cluster alone at 1 mol/L, and the etchant together with its waters at 1 mol/L, each in the continuum.", "cluster": {"centre": "Si2", "centre's_charge": 1.74, "centre's_neighbours": [{"atoms": "Si2–N4", "group": "NH₂, which leaves", "length_ang": 1.72, "bond_order": 0.81, "charge": -1.05, "hydrogen_bonds_accepted": 0}, {"atoms": "Si2–N1", "group": "NH₂", "length_ang": 1.723, "bond_order": 0.79, "charge": -1.05, "hydrogen_bonds_accepted": 0, "angle_from_the_leaving_atom": 123}, {"atoms": "Si2–N3", "group": "NH₂", "length_ang": 1.719, "bond_order": 0.81, "charge": -1.06, "hydrogen_bonds_accepted": 0, "angle_from_the_leaving_atom": 104}, {"atoms": "Si2–N5", "group": "NH(Si)", "length_ang": 1.733, "bond_order": 0.74, "charge": -1.2, "hydrogen_bonds_accepted": 0, "angle_from_the_leaving_atom": 104}], "highest_filled_eV": -9.282, "lowest_empty_eV": 0.824}, "etchant_with_its_waters": {"molecules": "H₃PO₄ + 4 H₂O", "highest_filled_eV": -11.133}}, "mechanism": "associative: the centre takes a new group, and the bond breaks afterwards", "lowest_path_found": [{"point": "the reactants' complex", "molecules": "Si₂H₁₁N₄⁺ + H₂PO₄⁻ + 4 H₂O", "free_energy_at_25_C_kJ_per_mol": {"ωB97M-V": -11.5, "PBE0-D3(BJ)": -23.4, "r²SCAN-D4": -19.9, "LC-ωPBE-D3(BJ)": -17.7, "ωB97M-V in C-PCM": -4.9}, "energy_without_thermal_terms_by_ωB97M-V_kJ_per_mol": -80.6, "centre": "Si2", "centre's_charge": 1.78, "centre's_neighbours": [{"atoms": "Si2–N6", "group": "NH₃, which leaves", "length_ang": 1.824, "bond_order": 0.58, "charge": -0.81, "hydrogen_bonds_accepted": 0}, {"atoms": "Si2–N1", "group": "NH₂", "length_ang": 1.695, "bond_order": 0.87, "charge": -1.04, "hydrogen_bonds_accepted": 0, "angle_from_the_leaving_atom": 104}, {"atoms": "Si2–N3", "group": "NH₂", "length_ang": 1.732, "bond_order": 0.78, "charge": -1.0, "hydrogen_bonds_accepted": 1, "angle_from_the_leaving_atom": 101}, {"atoms": "Si2–N4", "group": "NH(Si)", "length_ang": 1.692, "bond_order": 0.85, "charge": -1.19, "hydrogen_bonds_accepted": 0, "angle_from_the_leaving_atom": 111}]}, {"point": "saddle 1", "what": "Between the two ends of its descents, Si2–O7 forms.", "unstable_mode_per_cm": "118i", "that_mode_mostly_changes": ["Si2–O7"], "free_energy_at_25_C_kJ_per_mol": {"ωB97M-V": 10.2, "PBE0-D3(BJ)": 6.5, "r²SCAN-D4": 5.7, "LC-ωPBE-D3(BJ)": 6.5, "ωB97M-V in C-PCM": 21.7}, "energy_without_thermal_terms_by_ωB97M-V_kJ_per_mol": -63.9, "centre": "Si2", "centre's_charge": 1.74, "centre's_neighbours": [{"atoms": "Si2–N6", "group": "NH₂, which leaves", "length_ang": 1.738, "bond_order": 0.77, "charge": -0.98, "hydrogen_bonds_accepted": 1}, {"atoms": "Si2–N1", "group": "NH₂", "length_ang": 1.696, "bond_order": 0.87, "charge": -1.03, "hydrogen_bonds_accepted": 0, "angle_from_the_leaving_atom": 126}, {"atoms": "Si2–N3", "group": "NH₃", "length_ang": 1.899, "bond_order": 0.51, "charge": -0.77, "hydrogen_bonds_accepted": 0, "angle_from_the_leaving_atom": 94}, {"atoms": "Si2–N4", "group": "NH(Si)", "length_ang": 1.702, "bond_order": 0.79, "charge": -1.2, "hydrogen_bonds_accepted": 0, "angle_from_the_leaving_atom": 115}, {"atoms": "Si2–O7", "group": "OH₂", "length_ang": 2.376, "bond_order": 0.18, "charge": -0.75, "hydrogen_bonds_accepted": 0, "angle_from_the_leaving_atom": 83}]}, {"point": "intermediate 1", "what": "an adduct", "molecules": "Si₂H₁₃N₄O⁺ + H₂PO₄⁻ + 3 H₂O", "free_energy_at_25_C_kJ_per_mol": {"ωB97M-V": -13.3, "PBE0-D3(BJ)": -23.4, "r²SCAN-D4": -26.8, "LC-ωPBE-D3(BJ)": -23.9, "ωB97M-V in C-PCM": 2.4}, "energy_without_thermal_terms_by_ωB97M-V_kJ_per_mol": -97.2, "centre": "Si2", "centre's_charge": 1.72, "centre's_neighbours": [{"atoms": "Si2–N6", "group": "NH₂, which leaves", "length_ang": 1.757, "bond_order": 0.75, "charge": -0.98, "hydrogen_bonds_accepted": 1}, {"atoms": "Si2–N1", "group": "NH₃", "length_ang": 1.957, "bond_order": 0.47, "charge": -0.77, "hydrogen_bonds_accepted": 0, "angle_from_the_leaving_atom": 90}, {"atoms": "Si2–N3", "group": "NH₂", "length_ang": 1.762, "bond_order": 0.73, "charge": -0.98, "hydrogen_bonds_accepted": 1, "angle_from_the_leaving_atom": 120}, {"atoms": "Si2–N4", "group": "NH(Si)", "length_ang": 1.724, "bond_order": 0.79, "charge": -1.18, "hydrogen_bonds_accepted": 0, "angle_from_the_leaving_atom": 121}, {"atoms": "Si2–O13", "group": "OH₂", "length_ang": 1.897, "bond_order": 0.41, "charge": -0.71, "hydrogen_bonds_accepted": 0, "angle_from_the_leaving_atom": 89}]}, {"point": "saddle 2", "what": "Between the two ends of its descents, H18 moves from O10 to N3 and H35 moves from O13 to O11.", "unstable_mode_per_cm": "880i", "that_mode_mostly_changes": ["N3–H18", "O10–H18"], "free_energy_at_25_C_kJ_per_mol": {"ωB97M-V": -10.4, "PBE0-D3(BJ)": -25.0, "r²SCAN-D4": -30.6, "LC-ωPBE-D3(BJ)": -24.4, "ωB97M-V in C-PCM": 8.1}, "energy_without_thermal_terms_by_ωB97M-V_kJ_per_mol": -88.5, "centre": "Si2", "centre's_charge": 1.73, "centre's_neighbours": [{"atoms": "Si2–N6", "group": "NH₂, which leaves", "length_ang": 1.746, "bond_order": 0.78, "charge": -0.99, "hydrogen_bonds_accepted": 1}, {"atoms": "Si2–N1", "group": "NH₃", "length_ang": 1.955, "bond_order": 0.47, "charge": -0.77, "hydrogen_bonds_accepted": 0, "angle_from_the_leaving_atom": 89}, {"atoms": "Si2–N3", "group": "NH₂", "length_ang": 1.799, "bond_order": 0.65, "charge": -0.91, "hydrogen_bonds_accepted": 1, "angle_from_the_leaving_atom": 119}, {"atoms": "Si2–N4", "group": "NH(Si)", "length_ang": 1.718, "bond_order": 0.8, "charge": -1.18, "hydrogen_bonds_accepted": 0, "angle_from_the_leaving_atom": 124}, {"atoms": "Si2–O13", "group": "OH₂", "length_ang": 1.877, "bond_order": 0.43, "charge": -0.72, "hydrogen_bonds_accepted": 0, "angle_from_the_leaving_atom": 89}], "other_changing_bonds": [{"atoms": "N3–H18", "length_ang": 1.327, "bond_order": 0.39}, {"atoms": "O10–H18", "length_ang": 1.183, "bond_order": 0.45}, {"atoms": "O11–H35", "length_ang": 1.525, "bond_order": 0.19}, {"atoms": "O13–H35", "length_ang": 1.034, "bond_order": 0.64}]}, {"point": "intermediate 2", "what": "an adduct", "molecules": "Si₂H₁₃N₄O⁺ + H₂PO₄⁻ + 3 H₂O", "free_energy_at_25_C_kJ_per_mol": {"PBE0-D3(BJ)": -64.1, "LC-ωPBE-D3(BJ)": -64.3, "ωB97M-V in C-PCM": -45.9}, "energy_without_thermal_terms_by_ωB97M-V_kJ_per_mol": -142.7, "note": "It's the same molecule as intermediate 3, but for its conformer and any protons away from the centre, with a like group named as the one that leaves. So no saddle need be crossed between them.", "centre": "Si2", "centre's_charge": 1.74, "centre's_neighbours": [{"atoms": "Si2–N6", "group": "NH₂, which leaves", "length_ang": 1.747, "bond_order": 0.75, "charge": -1.01, "hydrogen_bonds_accepted": 1}, {"atoms": "Si2–N1", "group": "NH₃", "length_ang": 1.978, "bond_order": 0.44, "charge": -0.76, "hydrogen_bonds_accepted": 0, "angle_from_the_leaving_atom": 89}, {"atoms": "Si2–N3", "group": "NH₃", "length_ang": 1.988, "bond_order": 0.44, "charge": -0.77, "hydrogen_bonds_accepted": 0, "angle_from_the_leaving_atom": 89}, {"atoms": "Si2–N4", "group": "NH(Si)", "length_ang": 1.734, "bond_order": 0.77, "charge": -1.18, "hydrogen_bonds_accepted": 0, "angle_from_the_leaving_atom": 123}, {"atoms": "Si2–O15", "group": "OH", "length_ang": 1.656, "bond_order": 0.73, "charge": -0.94, "hydrogen_bonds_accepted": 0, "angle_from_the_leaving_atom": 120}]}, {"point": "intermediate 3", "what": "an adduct", "molecules": "Si₂H₁₃N₄O⁺ + H₂PO₄⁻ + 3 H₂O", "free_energy_at_25_C_kJ_per_mol": {"ωB97M-V": -59.5, "r²SCAN-D4": -71.4, "LC-ωPBE-D3(BJ)": -68.3, "ωB97M-V in C-PCM": -41.3}, "energy_without_thermal_terms_by_ωB97M-V_kJ_per_mol": -149.5, "note": "It's the same molecule as intermediate 2, but for its conformer and any protons away from the centre, with a like group named as the one that leaves. So no saddle need be crossed between them.", "centre": "Si2", "centre's_charge": 1.74, "centre's_neighbours": [{"atoms": "Si2–N6", "group": "NH₃, which leaves", "length_ang": 1.96, "bond_order": 0.46, "charge": -0.77, "hydrogen_bonds_accepted": 0}, {"atoms": "Si2–N1", "group": "NH₂", "length_ang": 1.752, "bond_order": 0.75, "charge": -1.0, "hydrogen_bonds_accepted": 1, "angle_from_the_leaving_atom": 89}, {"atoms": "Si2–N3", "group": "NH₃", "length_ang": 1.98, "bond_order": 0.44, "charge": -0.76, "hydrogen_bonds_accepted": 0, "angle_from_the_leaving_atom": 176}, {"atoms": "Si2–N4", "group": "NH(Si)", "length_ang": 1.729, "bond_order": 0.79, "charge": -1.18, "hydrogen_bonds_accepted": 0, "angle_from_the_leaving_atom": 93}, {"atoms": "Si2–O14", "group": "OH", "length_ang": 1.672, "bond_order": 0.7, "charge": -0.89, "hydrogen_bonds_accepted": 1, "angle_from_the_leaving_atom": 92}]}, {"point": "saddle 3", "what": "Between the two ends of its descents, Si2–N6 breaks.", "unstable_mode_per_cm": "57i", "that_mode_mostly_changes": ["Si2–N6"], "free_energy_at_25_C_kJ_per_mol": {"ωB97M-V": -32.6, "PBE0-D3(BJ)": -37.8, "r²SCAN-D4": -42.7, "LC-ωPBE-D3(BJ)": -34.8, "ωB97M-V in C-PCM": -21.3}, "energy_without_thermal_terms_by_ωB97M-V_kJ_per_mol": -108.9, "centre": "Si2", "centre's_charge": 1.82, "centre's_neighbours": [{"atoms": "Si2–N6", "group": "NH₃, which leaves", "length_ang": 3.154, "bond_order": 0.04, "charge": -0.86, "hydrogen_bonds_accepted": 0}, {"atoms": "Si2–N1", "group": "NH₂", "length_ang": 1.718, "bond_order": 0.79, "charge": -1.0, "hydrogen_bonds_accepted": 1, "angle_from_the_leaving_atom": 72}, {"atoms": "Si2–N3", "group": "NH₃", "length_ang": 1.839, "bond_order": 0.56, "charge": -0.79, "hydrogen_bonds_accepted": 0, "angle_from_the_leaving_atom": 170}, {"atoms": "Si2–N4", "group": "NH(Si)", "length_ang": 1.696, "bond_order": 0.83, "charge": -1.19, "hydrogen_bonds_accepted": 0, "angle_from_the_leaving_atom": 84}, {"atoms": "Si2–O13", "group": "OH", "length_ang": 1.621, "bond_order": 0.81, "charge": -0.91, "hydrogen_bonds_accepted": 1, "angle_from_the_leaving_atom": 76}]}, {"point": "the products' complex", "molecules": "Si₂H₉N₃O + H₂PO₄⁻ + NH₄⁺ + 3 H₂O", "free_energy_at_25_C_kJ_per_mol": {"PBE0-D3(BJ)": -81.0, "r²SCAN-D4": -85.7, "LC-ωPBE-D3(BJ)": -75.7, "ωB97M-V in C-PCM": -52.6}, "energy_without_thermal_terms_by_ωB97M-V_kJ_per_mol": -147.3, "centre": "Si2", "centre's_charge": 1.8, "centre's_neighbours": [{"atoms": "Si2–N6", "group": "NH₄, which leaves", "length_ang": 4.068, "bond_order": 0, "charge": -0.62, "hydrogen_bonds_accepted": 0}, {"atoms": "Si2–N1", "group": "NH₃", "length_ang": 1.858, "bond_order": 0.52, "charge": -0.8, "hydrogen_bonds_accepted": 0}, {"atoms": "Si2–N3", "group": "NH₂", "length_ang": 1.72, "bond_order": 0.79, "charge": -1.03, "hydrogen_bonds_accepted": 1}, {"atoms": "Si2–N4", "group": "NH(Si)", "length_ang": 1.71, "bond_order": 0.79, "charge": -1.2, "hydrogen_bonds_accepted": 0}, {"atoms": "Si2–O13", "group": "O", "length_ang": 1.585, "bond_order": 0.95, "charge": -1.02, "hydrogen_bonds_accepted": 3}]}], "barrier": {"at_25_C_kJ_per_mol": {"ωB97M-V": 27.0, "PBE0-D3(BJ)": 29.9, "r²SCAN-D4": 28.8, "ωB97M-V in C-PCM": 26.6}, "range_over_the_methods_kJ_per_mol": 6.9, "that_range_as_percent_of_ωB97M-V's_barrier": 26, "by_ωB97M-V_it_runs": "from intermediate 3 to saddle 3", "its_parts_by_ωB97M-V_kJ_per_mol": {"energy_in_a_vacuum": -40.8, "the_continuum": 81.4, "zero_point_energy": -11.9, "thermal_enthalpy": 1.4, "minus_T_times_entropy": -3.1}, "the_same_rise_by_the_structures'_B3LYP-D4_kJ_per_mol": 14.2}, "rates": [{"celsius": 25, "barrier_by_ωB97M-V_kJ_per_mol": 27.0, "log10_of_the_rate_per_second_with_1_mol_per_L_of_etchant": {"ωB97M-V": 8.1, "PBE0-D3(BJ)": 7.6, "r²SCAN-D4": 7.8, "LC-ωPBE-D3(BJ)": 6.9, "ωB97M-V in C-PCM": 8.1}}, {"celsius": 80, "barrier_by_ωB97M-V_kJ_per_mol": 26.4, "log10_of_the_rate_per_second_with_1_mol_per_L_of_etchant": {"ωB97M-V": 9.0, "PBE0-D3(BJ)": 8.3, "r²SCAN-D4": 8.7, "LC-ωPBE-D3(BJ)": 8.0, "ωB97M-V in C-PCM": 8.0}}, {"celsius": 160, "barrier_by_ωB97M-V_kJ_per_mol": 38.0, "log10_of_the_rate_per_second_with_1_mol_per_L_of_etchant": {"ωB97M-V": 8.4, "PBE0-D3(BJ)": 8.8, "r²SCAN-D4": 8.9, "LC-ωPBE-D3(BJ)": 8.8, "ωB97M-V in C-PCM": 7.0}}], "another_path": {"mechanism": "associative: the centre takes a new group, and the bond breaks afterwards", "points": ["the reactants' complex", {"point": "saddle 4", "what": "Between the two ends of its descents, Si2–O14 forms.", "unstable_mode_per_cm": "60i", "that_mode_mostly_changes": ["Si2–O14"], "free_energy_at_25_C_kJ_per_mol": {"ωB97M-V": 18.5, "PBE0-D3(BJ)": 9.7, "r²SCAN-D4": 10.1, "LC-ωPBE-D3(BJ)": 7.8, "ωB97M-V in C-PCM": 36.4}, "energy_without_thermal_terms_by_ωB97M-V_kJ_per_mol": -47.2, "centre": "Si2", "centre's_charge": 1.79, "centre's_neighbours": [{"atoms": "Si2–N6", "group": "NH₃, which leaves", "length_ang": 1.822, "bond_order": 0.61, "charge": -0.8, "hydrogen_bonds_accepted": 0}, {"atoms": "Si2–N1", "group": "NH₂", "length_ang": 1.674, "bond_order": 0.94, "charge": -1.03, "hydrogen_bonds_accepted": 0, "angle_from_the_leaving_atom": 106}, {"atoms": "Si2–N3", "group": "NH₃", "length_ang": 1.811, "bond_order": 0.6, "charge": -0.81, "hydrogen_bonds_accepted": 0, "angle_from_the_leaving_atom": 100}, {"atoms": "Si2–N4", "group": "NH(Si)", "length_ang": 1.681, "bond_order": 0.87, "charge": -1.2, "hydrogen_bonds_accepted": 0, "angle_from_the_leaving_atom": 106}, {"atoms": "Si2–O14", "group": "OH₂", "length_ang": 2.963, "bond_order": 0.04, "charge": -0.8, "hydrogen_bonds_accepted": 0, "angle_from_the_leaving_atom": 166}]}, {"point": "intermediate 4", "what": "an adduct", "molecules": "Si₂H₁₄N₄O²⁺ + HPO₄²⁻ + 3 H₂O", "free_energy_at_25_C_kJ_per_mol": {"ωB97M-V": 3.9}, "energy_without_thermal_terms_by_ωB97M-V_kJ_per_mol": -76.9, "centre": "Si2", "centre's_charge": 1.73, "centre's_neighbours": [{"atoms": "Si2–N6", "group": "NH₃, which leaves", "length_ang": 1.924, "bond_order": 0.5, "charge": -0.79, "hydrogen_bonds_accepted": 0}, {"atoms": "Si2–N1", "group": "NH₂", "length_ang": 1.699, "bond_order": 0.88, "charge": -1.03, "hydrogen_bonds_accepted": 0, "angle_from_the_leaving_atom": 93}, {"atoms": "Si2–N3", "group": "NH₃", "length_ang": 1.86, "bond_order": 0.55, "charge": -0.8, "hydrogen_bonds_accepted": 0, "angle_from_the_leaving_atom": 88}, {"atoms": "Si2–N4", "group": "NH(Si)", "length_ang": 1.71, "bond_order": 0.81, "charge": -1.19, "hydrogen_bonds_accepted": 0, "angle_from_the_leaving_atom": 93}, {"atoms": "Si2–O14", "group": "OH₂", "length_ang": 1.916, "bond_order": 0.4, "charge": -0.7, "hydrogen_bonds_accepted": 0, "angle_from_the_leaving_atom": 176}]}, {"point": "saddle 5", "what": "Between the two ends of its descents, H27 moves from O7 to O13, H31 moves from O13 to O10 and H34 moves from O14 to O7.", "unstable_mode_per_cm": "538i", "that_mode_mostly_changes": ["O14–H34", "O7–H34"], "free_energy_at_25_C_kJ_per_mol": {"ωB97M-V": 1.9, "PBE0-D3(BJ)": -10.6, "r²SCAN-D4": -15.8, "LC-ωPBE-D3(BJ)": -14.2}, "energy_without_thermal_terms_by_ωB97M-V_kJ_per_mol": -74.1, "note": "By ωB97M-V, with the thermal terms, it lies under a neighbouring minimum, and so is no barrier from that side.", "centre": "Si2", "centre's_charge": 1.73, "centre's_neighbours": [{"atoms": "Si2–N6", "group": "NH₃, which leaves", "length_ang": 1.956, "bond_order": 0.47, "charge": -0.78, "hydrogen_bonds_accepted": 0}, {"atoms": "Si2–N1", "group": "NH₂", "length_ang": 1.705, "bond_order": 0.87, "charge": -1.03, "hydrogen_bonds_accepted": 0, "angle_from_the_leaving_atom": 91}, {"atoms": "Si2–N3", "group": "NH₃", "length_ang": 1.862, "bond_order": 0.54, "charge": -0.8, "hydrogen_bonds_accepted": 0, "angle_from_the_leaving_atom": 87}, {"atoms": "Si2–N4", "group": "NH(Si)", "length_ang": 1.723, "bond_order": 0.79, "charge": -1.18, "hydrogen_bonds_accepted": 0, "angle_from_the_leaving_atom": 91}, {"atoms": "Si2–O14", "group": "OH", "length_ang": 1.826, "bond_order": 0.47, "charge": -0.77, "hydrogen_bonds_accepted": 1, "angle_from_the_leaving_atom": 176}], "other_changing_bonds": [{"atoms": "O7–H27", "length_ang": 1.031, "bond_order": 0.65}, {"atoms": "O7–H34", "length_ang": 1.198, "bond_order": 0.43}, {"atoms": "O13–H27", "length_ang": 1.53, "bond_order": 0.19}, {"atoms": "O14–H34", "length_ang": 1.217, "bond_order": 0.41}]}, "intermediate 3", "saddle 3", "the products' complex"], "barrier_at_25_C_kJ_per_mol": {"ωB97M-V": 30.0, "PBE0-D3(BJ)": 33.1, "r²SCAN-D4": 30.0, "LC-ωPBE-D3(BJ)": 33.5, "ωB97M-V in C-PCM": 41.3}}, "other_minima": [{"point": "intermediate 5", "what": "an adduct", "molecules": "Si₂H₁₄N₄O²⁺ + HPO₄²⁻ + 3 H₂O", "free_energy_at_25_C_kJ_per_mol": {"ωB97M-V": -52.9, "PBE0-D3(BJ)": -64.2, "r²SCAN-D4": -65.7, "LC-ωPBE-D3(BJ)": -65.5, "ωB97M-V in C-PCM": -37.7}, "energy_without_thermal_terms_by_ωB97M-V_kJ_per_mol": -139.5, "centre": "Si2", "centre's_charge": 1.76, "centre's_neighbours": [{"atoms": "Si2–N6", "group": "NH₃, which leaves", "length_ang": 1.967, "bond_order": 0.46, "charge": -0.78, "hydrogen_bonds_accepted": 0}, {"atoms": "Si2–N1", "group": "NH₃", "length_ang": 1.949, "bond_order": 0.47, "charge": -0.77, "hydrogen_bonds_accepted": 0, "angle_from_the_leaving_atom": 174}, {"atoms": "Si2–N3", "group": "NH₃", "length_ang": 1.848, "bond_order": 0.56, "charge": -0.81, "hydrogen_bonds_accepted": 0, "angle_from_the_leaving_atom": 87}, {"atoms": "Si2–N4", "group": "NH(Si)", "length_ang": 1.712, "bond_order": 0.84, "charge": -1.17, "hydrogen_bonds_accepted": 0, "angle_from_the_leaving_atom": 93}, {"atoms": "Si2–O13", "group": "OH", "length_ang": 1.645, "bond_order": 0.77, "charge": -0.94, "hydrogen_bonds_accepted": 0, "angle_from_the_leaving_atom": 90}]}], "ways_into_side_wells": [{"from": "intermediate 3", "to": "intermediate 5", "point": "saddle 6", "what": "Between the two ends of its descents, H29 moves from O10 to N3.", "unstable_mode_per_cm": "977i", "that_mode_mostly_changes": ["N3–H29", "O10–H29"], "free_energy_at_25_C_kJ_per_mol": {"ωB97M-V": -47.4, "PBE0-D3(BJ)": -62.6, "r²SCAN-D4": -68.7, "LC-ωPBE-D3(BJ)": -60.0, "ωB97M-V in C-PCM": -33.7}, "energy_without_thermal_terms_by_ωB97M-V_kJ_per_mol": -129.8, "centre": "Si2", "centre's_charge": 1.76, "centre's_neighbours": [{"atoms": "Si2–N6", "group": "NH₃, which leaves", "length_ang": 1.985, "bond_order": 0.44, "charge": -0.77, "hydrogen_bonds_accepted": 0}, {"atoms": "Si2–N1", "group": "NH₃", "length_ang": 1.968, "bond_order": 0.45, "charge": -0.77, "hydrogen_bonds_accepted": 0, "angle_from_the_leaving_atom": 174}, {"atoms": "Si2–N3", "group": "NH₂", "length_ang": 1.808, "bond_order": 0.64, "charge": -0.9, "hydrogen_bonds_accepted": 1, "angle_from_the_leaving_atom": 87}, {"atoms": "Si2–N4", "group": "NH(Si)", "length_ang": 1.716, "bond_order": 0.83, "charge": -1.17, "hydrogen_bonds_accepted": 0, "angle_from_the_leaving_atom": 93}, {"atoms": "Si2–O13", "group": "OH", "length_ang": 1.65, "bond_order": 0.74, "charge": -0.95, "hydrogen_bonds_accepted": 0, "angle_from_the_leaving_atom": 89}], "other_changing_bonds": [{"atoms": "N3–H29", "length_ang": 1.291, "bond_order": 0.43}, {"atoms": "O10–H29", "length_ang": 1.221, "bond_order": 0.42}]}], "net_reaction": {"about": "That bond's reaction with the neutral reagent, between separate molecules in the continuum with no explicit water, each at 1 mol/L but for water, which is pure. Against eight measured equilibria, ωB97M-V's net reactions are 28 kJ/mol (109%) too favourable for the four in which HF replaces a borate's OH, and 6 (47%) off on average for the rest.", "smiles": "N[Si](N)(N)N[SiH3] + O >> N + N[Si](N)(O)N[SiH3]", "free_energy_at_25_C_kJ_per_mol": {"ωB97M-V": -50.9, "PBE0-D3(BJ)": -47.8, "r²SCAN-D4": -52.9, "LC-ωPBE-D3(BJ)": -47.8, "CCSD(T)": -50.2, "ωB97M-V in C-PCM": -55.9}, "energy_without_thermal_terms_by_ωB97M-V_kJ_per_mol": -39.9}, "other_saddles_or_held_points": {"about": "These are the structures' own B3LYP-D4 energies, with no thermal terms, above the reactants' complex. None is on the paths above.", "list": [{"between": ["an adduct", "an adduct"], "is_a_saddle": true, "energy_kJ_per_mol": -39.2, "changing_bonds_ang": ["N–H 1.38", "O–H 1.15"]}, {"between": ["an adduct", "an adduct"], "is_a_saddle": true, "energy_kJ_per_mol": -35.9, "changing_bonds_ang": ["O–H 1.25", "O–H 1.17"]}, {"between": ["the products' complex", "an adduct"], "is_a_saddle": true, "energy_kJ_per_mol": -17.3, "changing_bonds_ang": ["Si–N 2.92"]}, {"between": ["intermediate 5", "intermediate 2"], "is_a_saddle": true, "energy_kJ_per_mol": -14.6, "changing_bonds_ang": ["N–H 1.35", "O–H 1.35", "O–H 1.17", "O–H 1.09"]}, {"between": ["intermediate 5", "an adduct"], "is_a_saddle": true, "energy_kJ_per_mol": -6.4, "changing_bonds_ang": ["Si–O 2.90"]}, {"between": ["the products' complex", "intermediate 5"], "is_a_saddle": true, "energy_kJ_per_mol": -4.0, "changing_bonds_ang": ["Si–N 3.20"]}, {"between": ["the reactants' complex", "an adduct"], "is_a_saddle": true, "energy_kJ_per_mol": 42.5, "changing_bonds_ang": ["Si–O 2.49"]}]}, "starts_in_the_search": 8833, "series": ["Si–NH₂, with NH₂ or NHSiH₃ on the centre, in which what changes is the number of NHSiH₃ groups on the centre", "Si(NHSiH₃)(NH₂)₂–NH₂ with each etchant"], "structures_ang": {"the separate cluster": ["N -0.501 1.489 0.628", "Si 0.413 0.029 0.599", "N 2.025 0.571 0.354", "N 0.536 -1.035 1.945", "N -0.399 -0.903 -0.616", "Si -1.293 -0.331 -1.976", "H -0.137 2.301 1.121", "H -1.515 1.454 0.710", "H 2.795 -0.093 0.399", "H 2.219 1.297 -0.332", "H -0.263 -1.604 2.216", "H 1.068 -0.753 2.766", "H -0.229 -1.908 -0.598", "H -1.598 -1.494 -2.849", "H -0.539 0.672 -2.774", "H -2.581 0.309 -1.592"], "the reactants' complex": ["N -2.363 -3.025 0.223", "Si -1.326 -1.811 0.790", "N -0.961 -1.580 2.468", "N 0.131 -1.870 -0.069", "Si 0.503 -2.615 -1.593", "N -2.228 -0.268 0.429", "O -2.284 0.212 -2.364", "O -0.379 1.730 0.971", "P 0.922 1.466 1.698", "O 1.727 2.671 2.090", "O 1.815 0.452 0.826", "O 0.649 0.592 2.999", "O 2.520 1.579 -1.490", "O 3.003 3.812 -0.032", "O -0.271 1.933 -1.755", "H -3.371 -2.959 0.354", "H -2.064 -3.999 0.220", "H -1.764 -1.411 3.079", "H 0.049 -0.203 2.823", "H 0.863 -1.244 0.286", "H 1.935 -2.346 -1.868", "H 0.279 -4.081 -1.539", "H -0.312 -2.077 -2.711", "H -3.125 -0.174 0.921", "H -2.413 -0.155 -0.595", "H -1.523 0.839 -2.250", "H -3.014 0.757 -2.693", "H -1.625 0.551 0.701", "H -0.404 -2.328 2.890", "H 2.094 0.813 -0.066", "H 3.283 1.230 -1.974", "H 2.813 2.436 -1.080", "H 2.578 3.445 0.786", "H 3.927 3.975 0.212", "H -0.336 1.903 -0.768", "H 0.676 1.752 -1.917"], "saddle 1": ["N -2.403 -1.974 -1.425", "Si -1.347 -0.901 -0.644", "N -1.124 0.302 -2.096", "N 0.252 -1.459 -0.472", "Si 0.926 -2.961 -0.980", "N -1.813 0.342 0.478", "O -1.779 -2.335 1.201", "O 0.066 2.006 1.465", "P 1.567 1.538 1.735", "O 2.374 2.801 1.879", "O 1.990 0.751 0.396", "O 1.646 0.527 2.846", "O 1.176 2.149 -1.730", "O 0.187 -1.746 2.965", "O 1.733 4.377 -0.263", "H -2.870 -2.732 -0.938", "H -2.841 -1.754 -2.316", "H -0.379 1.000 -1.910", "H -1.970 0.830 -2.342", "H 0.917 -0.793 -0.064", "H 0.302 -4.130 -0.307", "H 0.784 -3.184 -2.445", "H 2.372 -2.936 -0.645", "H -2.258 0.024 1.338", "H -2.397 1.081 0.080", "H -2.633 -2.250 1.653", "H -1.089 -2.123 1.883", "H -0.576 1.307 1.106", "H -0.836 -0.196 -2.946", "H 1.769 1.246 -0.444", "H 1.736 2.119 -2.520", "H 1.346 3.035 -1.313", "H -0.069 -1.807 3.897", "H 0.695 -0.893 2.891", "H 2.026 3.878 0.546", "H 2.518 4.861 -0.561"], "intermediate 1": ["N -0.016 0.682 -2.726", "Si 0.045 0.832 -0.775", "N -1.700 0.597 -0.717", "N 0.683 2.433 -0.778", "Si 0.531 3.686 0.407", "N 1.109 -0.565 -0.715", "O -1.267 -1.982 -3.011", "O -0.016 -2.899 0.121", "P -1.382 -2.539 0.874", "O -2.327 -1.942 -0.272", "O -1.097 -1.417 1.869", "O -1.973 -3.800 1.405", "O -0.017 0.820 1.121", "O 1.178 -1.736 3.348", "O 2.179 0.626 2.498", "H 0.870 0.831 1.613", "H 0.905 0.750 -3.171", "H -2.125 -0.944 -0.452", "H -2.161 1.065 0.065", "H 1.068 2.759 -1.665", "H 0.946 4.955 -0.241", "H 1.389 3.470 1.599", "H -0.867 3.828 0.890", "H -0.603 1.400 -3.162", "H 1.618 -0.804 -1.566", "H 1.782 -0.554 0.053", "H -1.618 -2.150 -2.115", "H -0.415 -0.240 -2.988", "H -2.220 0.833 -1.562", "H -0.602 -2.675 -3.145", "H 2.968 0.475 1.955", "H 0.313 -1.669 2.867", "H 0.423 -2.060 -0.247", "H 0.947 -1.780 4.288", "H -0.486 -0.021 1.461", "H 1.939 -0.262 2.874"], "saddle 2": ["N -0.015 0.663 -2.725", "Si 0.078 0.820 -0.778", "N -1.699 0.551 -0.709", "N 0.624 2.449 -0.797", "Si 0.491 3.677 0.420", "N 1.140 -0.565 -0.735", "O -1.272 -1.995 -2.975", "O -0.010 -2.936 0.153", "P -1.400 -2.495 0.843", "O -2.251 -1.866 -0.321", "O -1.076 -1.382 1.850", "O -2.029 -3.727 1.407", "O 0.012 0.805 1.098", "O 1.161 -1.749 3.351", "O 2.183 0.605 2.501", "H 0.898 0.816 1.596", "H 0.901 0.741 -3.181", "H -2.015 -0.722 -0.501", "H -2.139 1.056 0.065", "H 0.950 2.804 -1.696", "H 0.861 4.962 -0.222", "H 1.398 3.450 1.573", "H -0.891 3.786 0.954", "H -0.613 1.374 -3.160", "H 1.645 -0.813 -1.585", "H 1.796 -0.592 0.046", "H -1.618 -2.113 -2.063", "H -0.406 -0.264 -2.982", "H -2.209 0.819 -1.553", "H -0.607 -2.693 -3.077", "H 2.983 0.447 1.976", "H 0.303 -1.671 2.857", "H 0.442 -2.132 -0.243", "H 0.917 -1.785 4.288", "H -0.464 -0.045 1.445", "H 1.932 -0.280 2.879"], "intermediate 2": ["N 0.083 -1.132 2.223", "Si 0.864 0.196 0.983", "N 1.533 1.518 -0.342", "N 2.350 0.220 1.877", "Si 3.868 1.027 1.688", "N -0.465 1.274 1.339", "O -1.591 -2.884 -1.846", "O -1.329 0.802 -4.583", "P -1.205 0.587 -3.111", "O -0.372 -0.574 -2.621", "O -2.669 0.530 -2.496", "O -0.511 1.875 -2.401", "O -2.800 0.331 0.079", "O -2.264 -2.289 0.725", "O 0.712 -0.940 -0.211", "H -2.978 -2.878 1.013", "H -0.808 -1.486 1.840", "H 2.343 1.180 -0.871", "H 0.804 1.698 -1.054", "H 2.346 -0.359 2.717", "H 4.750 0.597 2.798", "H 4.517 0.699 0.390", "H 3.729 2.509 1.724", "H -0.374 2.257 1.087", "H -0.873 1.223 2.272", "H -0.924 -3.581 -1.941", "H 0.350 -0.707 -1.104", "H 1.784 2.436 0.039", "H 0.688 -1.954 2.315", "H -2.705 0.436 -1.480", "H -2.726 -0.622 0.327", "H -2.014 -2.593 -0.187", "H -1.149 -2.059 -2.171", "H -0.894 2.730 -2.660", "H -1.974 0.728 0.470", "H -0.096 -0.795 3.174"], "intermediate 3": ["N -1.853 -0.431 -0.793", "Si -0.671 0.861 -0.815", "N -0.696 0.786 -2.793", "N -1.079 2.541 -0.845", "Si -1.150 3.787 0.357", "N -0.594 0.800 1.142", "O 1.668 -0.784 3.717", "O 1.464 -1.948 -2.118", "P 0.837 -3.089 -1.174", "O -0.748 -2.896 -1.287", "O 1.268 -2.824 0.256", "O 1.182 -4.413 -1.770", "O 2.442 -0.582 1.074", "O 0.934 0.410 -0.937", "O -0.449 -1.895 2.166", "H -2.516 -0.466 -1.567", "H -2.377 -0.581 0.069", "H -0.482 -0.157 -3.136", "H -1.592 1.054 -3.214", "H -1.281 2.915 -1.772", "H 0.137 3.923 1.089", "H -1.463 5.060 -0.333", "H -2.194 3.516 1.382", "H -1.105 -1.980 -1.046", "H -1.439 1.164 1.597", "H 1.410 0.090 4.049", "H 2.035 -0.616 2.816", "H 0.200 1.300 1.553", "H 0.015 1.403 -3.199", "H 0.118 -2.301 1.465", "H 3.388 -0.564 0.862", "H 2.106 -1.468 0.756", "H 1.330 -1.032 -1.751", "H 1.476 0.220 -0.131", "H -0.514 -0.186 1.478", "H 0.192 -1.618 2.854"], "saddle 3": ["N 1.323 -1.101 -0.528", "Si 1.219 0.600 -0.310", "N 1.608 0.737 1.482", "N 2.385 1.548 -1.096", "Si 3.380 1.203 -2.481", "N 0.303 -0.083 -3.250", "O -1.660 1.654 2.182", "O -0.780 -2.277 0.749", "P -0.955 -2.057 2.335", "O -0.388 -0.700 2.704", "O -2.545 -2.050 2.492", "O -0.437 -3.238 3.090", "O -0.291 1.182 -0.394", "O -3.758 0.126 1.463", "O -2.305 -0.471 -0.818", "H 2.178 -1.548 -0.188", "H 1.167 -1.375 -1.501", "H 1.538 1.699 1.837", "H 2.555 0.412 1.713", "H 2.425 2.525 -0.789", "H 3.590 -0.259 -2.566", "H 2.790 1.683 -3.757", "H 4.683 1.890 -2.300", "H -0.608 -0.540 -3.165", "H 0.110 0.906 -3.424", "H -1.263 1.812 1.305", "H -1.224 0.810 2.464", "H 0.053 -1.873 0.337", "H 0.921 0.155 2.034", "H -3.015 -1.254 2.113", "H 0.730 -0.447 -4.105", "H -1.070 0.571 -0.583", "H -4.647 0.389 1.743", "H -3.131 0.833 1.771", "H -1.895 -1.257 -0.401", "H -2.987 -0.207 -0.162"], "the products' complex": ["N 1.169 -2.126 0.273", "Si 1.296 -0.430 1.021", "N 0.867 -0.781 2.649", "N 2.912 0.078 0.782", "Si 3.541 1.023 -0.532", "N -0.144 2.925 -0.772", "O -1.790 -1.942 2.412", "O -2.609 -2.245 -2.630", "P -2.089 -1.598 -1.389", "O -3.262 -0.686 -0.785", "O -0.941 -0.552 -1.806", "O -1.535 -2.490 -0.294", "O 0.249 0.459 0.230", "O -1.538 1.873 -3.024", "O -2.266 0.623 1.312", "H 1.666 -2.189 -0.624", "H 0.162 -2.367 0.077", "H 1.472 -1.418 3.173", "H 0.658 0.024 3.242", "H 3.587 -0.180 1.504", "H 5.016 0.876 -0.549", "H 3.211 2.468 -0.412", "H 2.969 0.546 -1.817", "H 0.706 3.439 -1.024", "H -0.691 2.698 -1.633", "H -1.771 -2.196 1.458", "H -0.871 -1.628 2.584", "H 1.557 -2.869 0.868", "H -2.964 -0.152 0.012", "H -0.451 -0.143 -1.003", "H -0.711 3.505 -0.145", "H 0.103 2.008 -0.298", "H -2.497 2.013 -3.032", "H -1.418 0.957 -2.683", "H -2.255 -0.170 1.893", "H -1.339 0.647 0.961"], "saddle 4": ["N -1.817 -0.822 -2.358", "Si -0.724 -0.823 -1.089", "N 0.430 0.564 -1.235", "N -1.210 -0.978 0.512", "Si -2.763 -0.761 1.260", "N 0.405 -2.215 -1.418", "O -1.575 3.236 1.337", "O 2.616 -1.614 -0.016", "P 2.282 -0.891 1.299", "O 1.965 0.587 1.025", "O 3.615 -0.942 2.237", "O 1.212 -1.591 2.105", "O 0.233 1.738 2.693", "O -2.078 1.807 -0.928", "O 3.019 -0.258 -2.341", "H -2.532 -0.104 -2.447", "H -2.065 -1.682 -2.842", "H 1.138 0.461 -1.984", "H -0.128 1.419 -1.390", "H -0.437 -1.179 1.175", "H -3.807 -0.795 0.212", "H -2.857 0.518 2.005", "H -2.988 -1.865 2.226", "H 1.312 -2.098 -0.848", "H -0.007 -3.120 -1.158", "H -1.140 4.082 1.157", "H -0.902 2.699 1.833", "H 0.687 -2.288 -2.404", "H 0.995 0.693 -0.342", "H 4.380 -0.501 1.832", "H 0.884 1.288 2.082", "H -0.220 1.013 3.149", "H -2.666 2.318 -1.502", "H -1.938 2.366 -0.123", "H 3.006 -0.709 -1.457", "H 3.677 0.447 -2.257"], "intermediate 4": ["N -1.670 -0.908 -2.718", "Si -0.820 -0.419 -1.330", "N 0.502 0.861 -1.596", "N -1.082 -0.828 0.309", "Si -2.482 -0.595 1.303", "N 0.528 -1.772 -1.570", "O -1.469 3.007 0.300", "O 2.841 -1.251 -0.175", "P 2.811 -0.264 0.983", "O 2.086 1.035 0.585", "O 4.362 0.157 1.316", "O 2.320 -0.845 2.295", "O 0.273 2.166 2.112", "O -2.071 1.015 -1.109", "O 0.593 -2.848 1.860", "H -2.579 -0.545 -2.991", "H -1.425 -1.741 -3.245", "H 1.114 0.638 -2.390", "H 0.131 1.799 -1.777", "H -0.442 -1.520 0.720", "H -3.742 -0.947 0.597", "H -2.629 0.792 1.807", "H -2.328 -1.498 2.471", "H 1.399 -1.607 -0.993", "H 0.171 -2.697 -1.310", "H -1.023 3.672 -0.247", "H -0.799 2.736 0.997", "H 0.844 -1.854 -2.542", "H 1.142 0.944 -0.739", "H 4.808 0.567 0.557", "H 0.702 2.864 2.629", "H 1.009 1.729 1.585", "H -2.532 1.355 -1.893", "H -1.823 1.847 -0.519", "H 0.037 -2.925 2.649", "H 1.241 -2.119 2.071"], "saddle 5": ["N -1.836 -0.574 -2.601", "Si -1.032 -0.350 -1.115", "N 0.464 0.757 -1.142", "N -1.366 -1.024 0.435", "Si -2.716 -0.729 1.479", "N 0.172 -1.838 -1.521", "O -1.414 2.848 0.831", "O 2.402 -1.658 0.182", "P 2.301 -0.869 1.490", "O 1.814 0.566 1.218", "O 3.834 -0.724 2.071", "O 1.561 -1.572 2.600", "O 0.119 1.906 2.653", "O -2.068 1.093 -0.693", "O 3.075 -0.392 -2.100", "H -2.671 -0.066 -2.877", "H -1.639 -1.344 -3.234", "H 1.210 0.473 -1.797", "H 0.228 1.730 -1.357", "H -0.800 -1.818 0.731", "H -4.012 -0.768 0.755", "H -2.645 0.566 2.200", "H -2.712 -1.816 2.492", "H 0.974 -1.885 -0.849", "H -0.321 -2.735 -1.474", "H -0.888 3.509 0.351", "H -0.807 2.470 1.574", "H 0.584 -1.786 -2.458", "H 0.948 0.751 -0.194", "H 4.428 -0.278 1.446", "H 0.790 1.331 2.161", "H -0.370 1.302 3.233", "H -2.569 1.518 -1.405", "H -1.725 1.975 0.073", "H 2.930 -0.840 -1.222", "H 3.759 0.273 -1.935"], "intermediate 5": ["N -1.366 -0.939 -2.372", "Si 0.197 -0.499 -1.293", "N -0.805 0.807 -0.454", "N 1.110 -0.040 -2.667", "Si 2.676 0.683 -2.900", "N 1.643 -0.052 -0.038", "O 0.624 2.193 3.366", "O -1.861 -0.440 1.713", "P -0.858 -1.072 2.686", "O -0.497 -0.173 3.853", "O -1.626 -2.331 3.400", "O 0.358 -1.642 1.951", "O 0.085 -2.000 -0.630", "O 0.983 2.693 0.726", "O -3.206 -1.713 -0.247", "H -2.144 -1.214 -1.739", "H -1.184 -1.751 -2.970", "H -1.562 1.198 -1.023", "H -0.237 1.610 -0.111", "H 0.629 -0.171 -3.558", "H 3.758 -0.172 -2.347", "H 2.867 0.847 -4.359", "H 2.775 2.005 -2.230", "H 2.518 -0.543 -0.245", "H 1.855 0.948 0.085", "H 1.470 2.180 3.837", "H 0.214 1.295 3.539", "H -1.711 -0.195 -2.988", "H -1.258 0.384 0.414", "H -1.907 -3.006 2.762", "H 1.347 -0.412 0.891", "H 0.209 -2.024 0.367", "H 0.913 3.648 0.579", "H 0.854 2.555 1.703", "H -2.751 -1.290 0.530", "H -4.110 -1.367 -0.229"], "saddle 6": ["N -0.830 0.155 -2.328", "Si 0.895 -0.033 -1.399", "N 0.428 1.349 -0.330", "N 1.784 0.245 -2.840", "Si 3.475 0.372 -3.218", "N 2.526 -0.203 -0.281", "O -2.979 1.268 1.943", "O -0.798 -1.669 1.358", "P 0.003 -0.792 2.322", "O -0.282 0.719 1.995", "O -0.534 -1.015 3.812", "O 1.485 -1.071 2.321", "O 0.475 -1.571 -0.973", "O -3.160 -0.566 3.965", "O -2.723 -0.545 -0.168", "H -0.926 -0.553 -3.062", "H -1.006 1.064 -2.769", "H -0.328 1.935 -0.693", "H 1.210 1.985 -0.151", "H 1.207 0.392 -3.669", "H 4.128 1.472 -2.461", "H 4.208 -0.877 -2.886", "H 3.582 0.639 -4.670", "H 2.239 -0.466 0.686", "H 3.121 -0.977 -0.593", "H -3.137 0.704 1.155", "H -1.997 1.216 2.024", "H -1.603 -0.025 -1.658", "H 0.049 1.017 0.858", "H -1.521 -0.870 3.914", "H 3.128 0.622 -0.192", "H -0.006 -1.707 -0.108", "H -3.430 -0.134 4.790", "H -3.220 0.139 3.267", "H -3.393 -1.212 -0.380", "H -2.064 -1.007 0.418"]}, "run_times": ["search by a learned potential (OrbMol-v2) plus a model of solvation (36 atoms): 1,073 s on 32 vCPUs (AMD EPYC).", "convergence of saddles, with the descents to their ends, by B3LYP-D4 in C-PCM water, in PySCF, 13 runs (36 atoms): 684 to 1,859 s each on 16 vCPUs (AMD EPYC, Intel Xeon).", "relaxation of the lowest candidates by B3LYP-D4 in C-PCM water, in PySCF, 8 runs (36 atoms): 91 to 1,166 s each on 16 vCPUs (AMD EPYC, Intel Xeon).", "vibrations by B3LYP-D4 in C-PCM water, in PySCF, 13 runs (36 atoms): 1,319 to 1,971 s each on 32 vCPUs (AMD EPYC, Intel Xeon).", "def2-TZVPD single points in PySCF, in four functionals in SMD water, and in ωB97M-V also in C-PCM and a vacuum, 18 runs (36 atoms): 939 to 1,606 s each on 8 vCPUs (AMD EPYC, Intel Xeon).", "search by a learned potential (OrbMol-v2) plus a model of solvation, 4 runs (15 to 20 atoms): 139 to 636 s each on 16 vCPUs (AMD EPYC, Intel Xeon).", "relaxation of the lowest candidates by B3LYP-D4 in C-PCM water, in PySCF, 4 runs (3 to 16 atoms): 17 to 186 s each on 4 vCPUs (AMD EPYC, Intel Xeon).", "vibrations by B3LYP-D4 in C-PCM water, in PySCF, 4 runs (15 to 20 atoms): 123 to 352 s each on 16 vCPUs (AMD EPYC, Intel Xeon).", "relaxation of the lowest candidates by B3LYP-D4 in C-PCM water, in PySCF, 2 runs (20 atoms): 146 to 182 s each on 8 vCPUs (AMD EPYC).", "def2-TZVPD single points in PySCF, in four functionals in SMD water, and in ωB97M-V also in C-PCM and a vacuum, 6 runs (3 to 20 atoms): 14 to 464 s each on 4 vCPUs (AMD EPYC, Intel Xeon).", "search by a learned potential (OrbMol-v2) plus a model of solvation, 2 runs (3 to 4 atoms): 10 to 14 s each on 4 vCPUs (AMD EPYC).", "vibrations by B3LYP-D4 in C-PCM water, in PySCF, 2 runs (3 to 4 atoms): 7 to 12 s each on 4 vCPUs (AMD EPYC)."]}